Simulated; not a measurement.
{"formula": "Sc6GeC2S3", "space_group": "C2/m", "property": "orbital make-up of the electronic states", "method": {"name": "r²SCAN, with Löwdin's projections of the states", "program": "our DFT code", "known_error": "In our tests on 61 crystals, our DFT code and VASP agreed within 0.05 eV on a centre and 1 point on a share nine times in ten, but another choice of orbitals often changes a share by 10 to 60% of itself, and typically moves a centre by 0.1 eV, or by 0.3 for an early metal's d and 0.7 for a metal's p."}, "notes": ["Our DFT code projects the states on free atoms' orbitals, made orthogonal by Löwdin's method, and our own script averages over energy, so counts and shares are approximate.", "A shell's centre is the mean energy of the middle 80% of its filled states, over all its element's atoms, and its marks are the means around their 10% and 90% points. Its count includes its share of the bonds, so a formally empty shell has one too.", "Energies are from the Fermi level, and states are counted down to −17 eV. A shell may have gaps between its marks, so its centre is a mean and needn't be a level. Weight in a distant band can pull a mark far out, and the centre too.", "Densities of states are of both spins, and are converged to about 5%, except beside narrow peaks and in dips. Those at the Fermi level are averaged over about 0.1 eV, so beside a steep edge they take in its tail.", "The rest of the states lies in shells that aren't named, such as most elements' outer s, or in no orbital, as between the atoms. Most metals' empty p shells aren't projected on, so their neighbours' counts and shares take in part of that weight.", "The d shell of Sc is wide enough to take in part of the neighbours' states, so its weight in the filled states and at the Fermi level can be too high."], "structure": {"cell": {"a": 15.865, "b": 3.529, "c": 7.379, "beta": 103.94}, "sites": [["Sc", "4i", 0.1715, 0, 0.1244], ["Sc", "4i", 0.1788, 0, 0.5622], ["Sc", "4i", 0.4825, 0, 0.7343], ["Ge", "2a", 0, 0, 0], ["C", "4i", 0.3285, 0, 0.6571], ["S", "2c", 0, 0, 0.5], ["S", "4i", 0.3356, 0, 0.1694]], "relaxed_in": "r²SCAN", "starting_structure": "a calculated one from the Alexandria database"}, "values": {"filled_shells": {"Sc 3d": {"electrons_per_atom": 1.7, "centre_eV": -2.85, "lower_mark_eV": null, "upper_mark_eV": -0.9}, "Ge 4s": {"electrons_per_atom": 1.4, "centre_eV": -8.37, "lower_mark_eV": -8.9, "upper_mark_eV": -6.4}, "Ge 4p": {"electrons_per_atom": 3.3, "centre_eV": -1.74, "lower_mark_eV": -4.2, "upper_mark_eV": -0.7}, "C 2p": {"electrons_per_atom": 3.5, "centre_eV": -1.97, "lower_mark_eV": -3.2, "upper_mark_eV": -1.3}, "S 3p": {"electrons_per_atom": 4.8, "centre_eV": -4.28, "lower_mark_eV": -5.6, "upper_mark_eV": -2.6}}, "states_at_the_fermi_level_per_eV_per_atom": 0.12, "mean_states_per_eV_per_atom_in_ranges_from_the_fermi_level": {"−1.5 to 0 eV": 0.36, "−0.3 to 0 eV": 0.11, "0 to 0.3 eV": 0.13, "0 to 1.5 eV": 0.27}, "shares_at_the_fermi_level_percent": {"Sc 3d": 74, "Ge 4p": 17, "S 3p": 4, "C 2p": 2, "the rest": 4}, "states_at_the_fermi_level_per_eV_per_atom_of_its_element": {"Sc 3d": 0.18, "Ge 4s": 0.001, "Ge 4p": 0.24, "C 2p": 0.016, "S 3p": 0.018}}, "ground_state": {"method": "r²SCAN", "program": "our DFT code", "energy_above_hull_meV_per_atom": 69, "magnetic_order": "none"}, "notes_on_the_results": {"notes": ["Part of Sc 3d lies far down, among the s bands, which pull its lower mark down to −8.3 eV, so that isn't given as a value.", "Within 1.5 eV of the Fermi level the density of states, per eV and atom and averaged over about 0.1 eV, is highest (0.74) at the lower end of that range. Within 1.5 eV of the Fermi level it is lowest (0.11) at −0.15 eV."]}, "run_times": {"this_property": ["Our DFT code, r²SCAN single point with density of states (12 atoms, 500 k-points, 3,249-point k-mesh for the density of states): 48 s on 16 vCPUs (AMD EPYC)."]}}